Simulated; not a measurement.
{"step": "Si2H6* → SiH3SiH2* + H*", "covered_by": "Si*, 21 in the cell, or 16.9 a nm²", "face": "tetragonal MoSi₂(112)", "about": "Part of a network of reactions for the thermal atomic layer deposition of MoSi2 on itself. The slab was cut from the crystal at rev-vdW-DF2's lattice (a = 3.215, c = 7.867 Å), and is 8.3 Å thick, with its lowest 57% of atoms held and Si outermost. In rev-vdW-DF2 it had the lowest surface energy of 19 endings of 9 low-index faces that aren't polar, each in its smallest cell, at chemical potentials midway between those of the film's equilibria with its two neighbouring solids. In rev-vdW-DF2's tests of this slab with Cl, CO and an adatom, a finer k-mesh than the energies' moved an energy of adsorption by up to 0.02 eV (1.8%), a wider cell (where the site was the same) by 0.03 eV (2.3%), and more held layers by 0.09 eV (7.4%), where the percentages are of those energies' mean size. Its outer atoms shift off their symmetric places, in patterns that lie within 0.02 eV a cell of one another. The film is taken to be this form of the crystal, though it may grow in another, or be amorphous.", "method": "Plane-wave PAW DFT in our DFT code. rev-vdW-DF2 made the structures and vibrations, from starts that learned potentials proposed, and r²SCAN+rVV10, optB88-vdW and RPBE are single points on those structures. optB88-vdW is close kin to rev-vdW-DF2, so their agreement shows little. RPBE has no dispersion, so it binds large fragments too weakly, to the slab and to each other. A star marks what is adsorbed. Energies are electronic, with no zero-point energy unless they say so. PET-MAD ran with D3 dispersion. The slab is Mo24Si60, with its lowest 48 atoms held, in a cell of 1.24 nm² by 27.5 Å, with a dipole correction. Its k-mesh is 2×2 shifted for structures and 3×3 for energies, which are extrapolated from a Gaussian smearing of 0.2 eV. Each energy had a search for lower electronic states. rev-vdW-DF2's also tested for a magnet, and the other methods have spin only where it found one. In a bond or a structure the slab's atoms are marked (s) and the layer's (l), and z is from the slab's highest atom under the layer alone. Atoms count as bonded within 1.22 times the sum of their covalent radii plus 0.1 Å, and hollows of different stacking aren't told apart. Wavenumbers are with the slab held still, so by the reduced mass the stretch of a bond to one of its atoms is too low, by up to about half where that atom is much the lighter. The layer is held still too, so the stretch of a heavy atom's bond to one of its light atoms can be several times too low. The layer serves as the surface. Its atoms stay near their places in the lowest arrangement found in which all touch the slab, and none of the slab's moves by over about 1.8 Å. Each energy is taken against that layer alone. Whatever the equation names is added to the whole layer. Whether such a layer would form, or last at a process's temperature, isn't tested here. Each reactant and product is at its lowest found, in a cell of its own with the whole layer. But Si2H6* was sought by landing the free molecule, so a lower form may lie behind a barrier. A path may pass through such a form, and the values still count from the given one.", "the_layer_alone_in_rev-vdW-DF2": {"copies_by_their_bonds": {"Si to 1 Si": 10, "Si to 1 Mo and 2 Si": 5, "Si to 1 Mo and 3 Si": 2, "no bond to the slab": 2, "Si to 1 Mo and 1 Si": 1, "Si to 1 Mo and 4 Si": 1}, "contacts_of_bonding_length_between_copies": {"Si–Si": 33}, "it_rebuilds_the_face": "It moves atoms of the slab by up to about 1.6 Å."}, "search": "The learned potential PET-MAD began 18 scans and 40 guesses with the bonds half made, and refined the lowest. DFT tried 3 of its lowest paths, and a lower one may exist. Moves between sites are taken to be faster than the step.", "known_errors": ["Against 15 barriers of small molecules on Ru, Rh, Ir and NiAl, derived from measurements (three are those of functionals that match molecular beams, one of them RPBE), the mean absolute error was 0.41 eV (46% of the mean size) in rev-vdW-DF2, 0.50 (55%) in r²SCAN+rVV10, 0.35 (39%) in optB88-vdW and 0.16 (18%) in RPBE. On average rev-vdW-DF2 put the 7 from the gas 0.56 eV (77%) too low, the 5 splittings on the surface 0.29 eV (31%) too low and the 3 recombinations 0.28 eV (22%) too high. In rev-vdW-DF2, 29 differences between them of over 0.2 eV (0.87 on average) were 58% off, and 86% had the right sign. So rev-vdW-DF2 missed our pass mark (0.2 eV and 25%, with differences under 50% off and 85% right in sign). RPBE met it. Trends between faces are barely tested. No measured case had a halogen, a precursor or a large ligand, or was on Mo or a silicide.", "That check is of clean faces. Among spectators only two values were checked, water's binding among O on Ru and CO's barrier to burning among O on Rh (with 0.44 of a layer, against the measured 0.5), and the mean absolute error was 0.18 eV (20% of the mean size) in rev-vdW-DF2, 0.33 (37%) in r²SCAN+rVV10, 0.18 (21%) in optB88-vdW and 0.27 (30%) in RPBE. These are too few for a pass.", "A lower arrangement may exist. A fragment that is no step's reactant has seldom had such a start.", "Of 161 random states and tops on covered faces, a search twice as long from another seed found one lower by over 0.1 eV for 29 (18%), by 1.12 eV at most, and only a higher one for 25. It found one for 1 of the 2 that had none.", "In 14 random cases with no spin in the narrower cells, VASP's r²SCAN+rVV10 gave the saddles' heights over their two ends within 0.008 eV of this program's on average (1.0% of their mean size), and 0.04 eV at worst."], "outcome": "The top is a saddle that was converged on DFT's forces, with a negative curvature along its mode. DFT relaxations from its two sides gave the structures before and after it. Those could stop at 0.05 eV/Å, so either may be a shelf and no true minimum.", "top_above_the_reactants_eV": {"covered": {"rev-vdW-DF2": 0.35, "r²SCAN+rVV10": 0.43, "optB88-vdW": 0.35, "RPBE": 0.46, "range": "0.11 eV, 28% of their mean size (0.08 eV without RPBE)"}, "clean": {"rev-vdW-DF2": 0.42, "r²SCAN+rVV10": 0.43, "optB88-vdW": 0.5, "RPBE": 0.47}}, "top_above_the_free_molecule_eV": {"covered": {"rev-vdW-DF2": -0.11, "r²SCAN+rVV10": -0.03, "optB88-vdW": -0.18, "RPBE": 0.73, "range": "0.91 eV, 347% of their mean size (0.15 eV without RPBE)", "signs": "differ, but only by RPBE's"}, "clean": {"rev-vdW-DF2": 0.03, "r²SCAN+rVV10": 0.05, "optB88-vdW": 0.03, "RPBE": 0.68}}, "top_above_the_products_eV": {"covered": {"rev-vdW-DF2": 1.68, "r²SCAN+rVV10": 1.99, "optB88-vdW": 1.67, "RPBE": 1.71, "range": "0.32 eV, 18% of their mean size (0.32 eV without RPBE)"}, "clean": {"rev-vdW-DF2": 1.57, "r²SCAN+rVV10": 1.76, "optB88-vdW": 1.64, "RPBE": 1.64}}, "reaction_energy_eV": {"covered": {"rev-vdW-DF2": -1.33, "r²SCAN+rVV10": -1.56, "optB88-vdW": -1.33, "RPBE": -1.25, "range": "0.31 eV, 23% of their mean size (0.23 eV without RPBE)", "signs": "agree"}, "clean": {"rev-vdW-DF2": -1.16, "r²SCAN+rVV10": -1.33, "optB88-vdW": -1.14, "RPBE": -1.17}}, "rise_of_the_top_from_the_clean_face_eV": {"rev-vdW-DF2": -0.13, "r²SCAN+rVV10": -0.08, "optB88-vdW": -0.21, "RPBE": 0.06, "range": "0.27 eV, 225% of their mean size (0.13 eV without RPBE)", "signs": "differ, but only by RPBE's"}, "rates": {"about": "By transition-state theory, at kT/h over the highest in free energy of the top and the two sides, with no tunnelling, diffusion or count of equivalent paths. Where two fragments meet, a constant is per site, and is to be multiplied by both coverages. The adsorbate's atoms vibrate harmonically on a rigid slab, with imaginary modes and those under 50 cm⁻¹ raised to that, which understates the entropy of what is loosely bound. They leave out the layer's own vibrations and the entropy of its arrangements.", "°C": [200, 300, 400], "forward": {"rev-vdW-DF2_zero_point_change_to_the_top_eV": -0.08, "rev-vdW-DF2_prefactor_over_the_top_at_300_°C_per_s": "1.2e+12", "log10_rate_constant_per_s": {"rev-vdW-DF2": [9.2, 9.7, 10.1], "r²SCAN+rVV10": [8.3, 9.0, 9.4], "optB88-vdW": [9.2, 9.7, 10.1], "RPBE": [7.9, 8.7, 9.2], "range": [1.3, 1.0, 0.9], "range_without_RPBE": [0.9, 0.7, 0.7]}}, "backward": {"rev-vdW-DF2_zero_point_change_to_the_top_eV": -0.08, "rev-vdW-DF2_prefactor_over_the_top_at_300_°C_per_s": "1.6e+13", "log10_rate_constant_per_s": {"rev-vdW-DF2": [-3.9, -0.9, 1.3], "r²SCAN+rVV10": [-7.3, -3.6, -1.1], "optB88-vdW": [-3.8, -0.8, 1.3], "RPBE": [-4.3, -1.2, 1.0], "range": [3.5, 2.8, 2.4], "range_without_RPBE": [3.5, 2.8, 2.4]}}, "from_the_gas": {"about": "Of an ideal gas that is trapped at every collision, and then either leaves or takes this step, on 15 sites a nm².", "collisions_per_site_and_s_at_10_Pa": [10000.0, 9300.0, 8600.0], "log10_chance_per_collision": {"rev-vdW-DF2": [-1.6, -1.8, -1.8], "r²SCAN+rVV10": [-2.5, -2.5, -2.4], "optB88-vdW": [-0.9, -1.2, -1.3], "RPBE": [-10.6, -9.2, -8.1], "range": [9.7, 8.0, 6.8], "range_without_RPBE": [1.6, 1.3, 1.1]}}}, "in_rev-vdW-DF2": {"apart": {"Si2H6*": "no bond to the slab", "H*": "H to 1 Si", "SiH3SiH2*": "Si to 1 Si"}, "along_the_path": {"before": {"eV_against_the_top_on_the_structures_mesh": -0.34, "parting_Si5–H8_Å": 1.5, "bonded": "no bond to the slab"}, "top": {"eV_against_the_top_on_the_structures_mesh": 0.0, "parting_Si5–H8_Å": 1.63, "bonded": "H to 1 Si"}, "after": {"eV_against_the_top_on_the_structures_mesh": -1.16, "parting_Si5–H8_Å": 2.34, "bonded": "Si to 1 Si; H to 1 Si"}}, "at_the_top": {"bonds_to_the_slab_Å": {"H8–Si(l)": [1.9]}, "own_bonds_Å": {"Si1–H2": 1.5, "Si1–H3": 1.5, "Si1–H4": 1.49, "Si1–Si5": 2.35, "Si5–H6": 1.5, "Si5–H7": 1.5, "Si5–H8": 1.63}, "bader_charge_e": -0.12, "bader_charges_e": {"Si1": 1.99, "H2": -0.64, "H3": -0.65, "H4": -0.65, "Si5": 1.68, "H6": -0.63, "H7": -0.64, "H8": -0.58}, "work_function_eV": {"the_layer_alone": 4.59, "with_it": 4.37}, "wavenumbers_cm-1": "312i 44 58 78 99 125 231 347 405 423 482 567 623 751 840 895 902 916 1366 2077 2120 2133 2147 2151", "structure_Å": "Si1 0.00 0.00 5.06; H2 -0.05 0.13 6.55; H3 0.68 -1.28 4.70; H4 -1.39 -0.03 4.52; Si5 1.18 1.84 4.20; H6 0.64 3.14 4.70; H7 2.61 1.75 4.67; H8 0.60 1.97 2.68; Si(l) -1.13 2.19 1.91"}}, "notes": ["Si2H6* is taken as it lands from the gas, with no full bond from its Si to the slab. A form with one may be much lower, and may be the one in which it lands on another face.", "The two faces' tops are bound in unlike ways, so their difference includes a change of path.", "In RPBE the reactant lies above the free molecule at this structure, so barriers and rates from that state mean little there."], "doubts": ["Some of these results are doubtful; see the notes after them."], "notes_on_the_results": {"doubts": ["Si2H6* moves distant atoms of the slab or the layer by up to 0.57 Å, so its energy may include a change of the face itself.", "H* moves distant atoms of the slab or the layer by up to 0.57 Å, so its energy may include a change of the face itself.", "SiH3SiH2* moves distant atoms of the slab or the layer by up to 0.57 Å, so its energy may include a change of the face itself.", "The top moves distant atoms of the slab or the layer by up to 0.78 Å, so its energy may include a change of the face itself.", "The top is taken against the reactant's rearranged layer too."]}, "run_times": ["a search for a fragment's layers with the learned potential PET-MAD (113 atoms): 2,237 s on 16 vCPUs (AMD EPYC).", "anneals by molecular dynamics, and relaxations with a learned potential, and not DFT (105 atoms): 147 s on one shared H100.", "relaxations with a learned potential, and not DFT (105 atoms): 1 s on one shared H100.", "rev-vdW-DF2 relaxation of a slab in our DFT code, 5 runs (105 atoms): 83 to 155 s each on 16 vCPUs (AMD EPYC).", "rev-vdW-DF2 single point on a slab in our DFT code, with a search for lower electronic states, 6 runs (105 to 113 atoms): 18 to 572 s each on 16 vCPUs (AMD EPYC, Intel Xeon).", "a search for a fragment's poses with the learned potential PET-MAD (113 atoms): 324 s on 16 vCPUs (AMD EPYC).", "a search for a step's saddles with the learned potential PET-MAD (113 atoms): 2,037 s on 16 vCPUs (Intel Xeon).", "rev-vdW-DF2 search for a saddle and its ends in our DFT code, with the learned potential PET-MAD choosing the steps (113 atoms): 971 s on 16 vCPUs (AMD EPYC).", "r²SCAN+rVV10 single point on a slab in our DFT code, with a search for lower electronic states, 3 runs (105 to 113 atoms): 178 to 324 s each on 16 vCPUs (Intel Xeon).", "optB88-vdW single point on a slab in our DFT code, with a search for lower electronic states, 3 runs (105 to 113 atoms): 37 to 106 s each on 16 vCPUs (AMD EPYC, Intel Xeon).", "RPBE single point on a slab in our DFT code, with a search for lower electronic states, 3 runs (105 to 113 atoms): 45 to 54 s each on 16 vCPUs (Intel Xeon).", "rev-vdW-DF2 force constants of an adsorbate by finite differences in our DFT code, 2 runs (113 atoms): 278 to 600 s each on 16 vCPUs (AMD EPYC, Intel Xeon)."]}